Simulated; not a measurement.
{"formula": "BaAu11Zn", "space_group": "C2/m", "property": "Bader charges", "method": {"name": "r²SCAN, with Bader's analysis of the density", "program": "our DFT code", "known_error": "In our tests on over 100 crystals, our DFT code's and VASP's mean charges of an element differed by 0.01 e in the median, and by about 0.3 e at most, in perchlorates, where our DFT code's match a calculation with all the electrons."}, "notes": ["Sites are numbered by element in the order of the structure's list, and are given only where an element's atoms differ by 0.05 e or more.", "A Bader charge is not an oxidation state: in a salt it's usually smaller, and in an alloy it also counts how the atoms share the space.", "Our own script averages the atoms' charges, and gives any maximum of the density on a bond between two like atoms of a non-metal or metalloid to those atoms.", "Electrons between the atoms, as in an electride, count as an atom's unless the density has a maximum there.", "The values leave out spin–orbit coupling."], "structure": {"cell": {"a": 5.518, "b": 13.129, "c": 7.314, "beta": 107.44}, "sites": [["Ba", "2a", 0, 0, 0], ["Au", "2c", 0, 0, 0.5], ["Au", "4e", 0.25, 0.25, 0], ["Au", "8j", 0.0869, 0.3908, 0.2342], ["Au", "8j", 0.1402, 0.1792, 0.3496], ["Zn", "2d", 0, 0.5, 0.5]], "relaxed_in": "r²SCAN", "starting_structure": "a calculated one from the Alexandria database"}, "values": {"mean_charges_e": {"Ba": 1.41, "Au": -0.19, "Zn": 0.65}, "charges_of_unlike_sites_e": {"Au1": -0.23, "Au2": -0.14, "Au3": -0.25, "Au4": -0.14}, "mean_basin_volumes_Å3": {"Ba": 23.5, "Au": 19.8, "Zn": 11.7}}, "ground_state": {"method": "r²SCAN", "program": "our DFT code", "energy_above_hull_meV_per_atom": 14, "magnetic_order": "none"}, "run_times": {"this_property": ["Our DFT code, r²SCAN single point with Bader charges (13 atoms, 420 k-points): 24 s on 16 vCPUs (AMD EPYC)."]}}